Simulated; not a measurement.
{"formula": "ScMg3", "space_group": "P4/mmm", "property": "relaxed structure and formation energy", "method": {"name": "r²SCAN", "program": "dft", "known_error": "On alloys and other crystals with few anions or none in our tests, it missed measured formation enthalpies by 0.05 eV per atom and volumes by 1.5% on average. Its competing phases and elements may have used any of our builds. Put on one zero, their energies agreed within 0.13 meV per atom in nine of ten, but about one magnetic run in fifty ended in another state."}, "notes": ["A learned potential took the relaxation's first steps, and DFT finished it. No distortion of lower symmetry was looked for, except any that an order of spins or orbitals brings, so the crystal may be unstable against one.", "The hull is built from a list of measured and predicted phases of these elements, in the same method. Most of those were relaxed by a learned potential and then loosely by DFT, which in a few left the potential's cell as it was.", "In our tests the cohesive energies of 22 transition metals missed by 0.4 eV per atom on average, and a compound carries its elements' errors in proportion.", "The states at the Fermi level are averaged over about 0.1 eV.", "A label such as Mg1 counts that element's sites, in the structure's order.", "The formation energy is relative to hcp Sc (ferromagnetic in r²SCAN, unlike the real metal; the moments lower that metal by about 40 meV per Sc atom) and hcp Mg."], "structure": {"cell": {"a": 4.854, "c": 3.873}, "sites": [["Sc", "1a", 0, 0, 0], ["Mg", "1c", 0.5, 0.5, 0], ["Mg", "2e", 0, 0.5, 0.5]], "relaxed_in": "r²SCAN", "before_relaxation": {"source": "a calculated one from the Alexandria database", "space_group": "P4/mmm", "cell": {"a": 4.873, "c": 3.863}, "sites": [["Sc", "1a", 0, 0, 0], ["Mg", "1c", 0.5, 0.5, 0], ["Mg", "2e", 0, 0.5, 0.5]]}}, "values": {"formation_energy_eV_per_atom": -0.031, "energy_above_hull_meV_per_atom": 0, "cohesive_energy_eV_per_atom": 2.32, "band_gap_eV": 0.0, "states_at_fermi_level_per_eV_per_atom": 0.71, "unenhanced_sommerfeld_coefficient_mJ_per_K2_per_mol_of_atoms": 1.68, "density_g_per_cm3": 2.15, "volume_Å3_per_atom": 22.81, "magnetic_order": "none", "dimensions_of_bonding": 3, "is_polar": false, "nearest_neighbours_Å": {"Mg–Mg": 3.1, "Sc–Mg": 3.1}, "neighbours": {"Sc": "12 Mg (8 at 3.10 and 4 at 3.43 Å)", "Mg1": "8 Mg at 3.10 Å and 4 Sc at 3.43 Å", "Mg2": "4 Sc at 3.10 Å and 8 Mg (4 at 3.10 and 4 at 3.43 Å)"}, "shortest_distances_of_other_pairs_Å": {"Sc–Sc": 3.87}, "lowest_mixture_of_other_formulas": [{"formula": "Sc3Mg5", "space_group": "Cmmm", "share_of_atoms": 0.5, "formation_energy_eV_per_atom": -0.033, "structure_is_from": "Alexandria"}, {"formula": "ScMg7", "space_group": "I4/mmm", "share_of_atoms": 0.5, "formation_energy_eV_per_atom": -0.017, "structure_is_from": "Alexandria"}], "energy_above_that_mixture_meV_per_atom": -6}, "notes_on_the_results": {"notes": ["Another structure of this formula, one from the Materials Project in space group P6_3/mmc, lies 2 meV per atom below the crystal, which counts as a tie, and has nearly the same volume.", "No lower state came from starting with parallel or opposed spins."]}, "run_times": {"relaxation_and_ground_state": ["The learned potential PET-MAD, first guess at the structure, which DFT may not use (4 atoms): 13 s on 4 vCPUs (Intel Xeon).", "r²SCAN single point, 11 runs: from 6 s (4 atoms, 360 k-points, light settings) to 28 s (8 atoms, 180 k-points, spin-polarised, light settings) on 4 vCPUs (Intel Xeon), summing to 2.4 min.", "r²SCAN relaxation (4 atoms, 384 k-points, 4 steps): 10 s on 4 vCPUs (Intel Xeon).", "r²SCAN relaxation (4 atoms, 2,304 k-points, 8 steps): 9 s on 16 vCPUs (AMD EPYC).", "r²SCAN single point with band energies (4 atoms, 448 k-points, bands at 229 k-points): 12 s on 4 vCPUs (Intel Xeon).", "Together these used 14 vCPU-minutes."]}}